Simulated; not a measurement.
{"molecule": "AlMe(tBu)", "what": "The cross section and rate for the ionisation of (tert-butyl)(methyl)aluminium by electrons, with its polarisability, in the gas", "formula": "C5H12Al", "ligands": {"Me": "methyl", "tBu": "tert-butyl"}, "about": "Each species is calculated as one molecule in vacuum, in its lowest form found. Molecules are chosen to fill series, and some have never been made.", "series": ["The ions of MMe(tBu), in the gas", "The ions of Al(tBu)X, in the gas", "The ions of AlMeX, in the gas", "The ions of AlMeₙ(tBu), in the gas", "The ions of AlMe₂₋ₙ(tBu)ₙ, in the gas"], "method": {"structure": "The lowest form found of the neutral, a doublet, from starts that the learned potential OrbMol-v2 proposed. It was relaxed in ωB97X-D3(BJ), in PySCF.", "cross_section": "The binary-encounter-Bethe (BEB) model of Kim and Rudd (Phys. Rev. A 50, 3954), a formula with no fitted constant, on the binding and kinetic energies of Hartree–Fock orbitals from PySCF 2.15.1. Those are in def2-TZVP. The level with the largest share (97%) of the orbital that ωB97X-D3(BJ)'s ion lacks is moved to ωB97M-V's vertical ionisation energy, as is any that lies above that, and the others keep Hartree–Fock's energies, which are often too deep. The rates depend strongly on those levels, so they're rougher than the peak. It's the total over all the ions that a collision gives, but leaves out excitation followed by autoionisation. Orbitals of like energies are listed together. Atoms beyond Ne have that basis uncontracted, and SBKJC core potentials, after Huo and Kim (Chem. Phys. Lett. 319, 576). Ionisation from those cores is left out.", "on_G₀W₀'s_levels": "The same sum, on ωB97X-D3(BJ)'s orbitals in that basis, with their binding energies from PySCF's G₀W₀ (density-fitted, by analytic continuation), and with no level moved. Each estimates a band of the photoelectron spectrum, without spin–orbit coupling, though beyond about 20 eV a real band often breaks up into satellites. Levels that DFT puts deeper than 40 eV only keep DFT's energies, and are marked so. A level's make-up is Löwdin's, in the free atoms' orbitals. Each spin has levels of its own, which only roughly stand for the ion's multiplets.", "dipole_and_polarisability": "ωB97M-V without its VV10 term, in PySCF, with all electrons in x2c-TZVPPall and diffuse functions. The polarisability is the electronic part alone, from the dipole in small static fields."}, "checks_against_measurements": ["On 13 measured peak cross sections of main-group molecules (etchants, CO2 and halides of Si, Ga, Ge and Sn), BEB on Hartree–Fock's levels is off by a mean of 1.54 Å² (20.6%), and it misses the limits that were set beforehand (20% in values, 50% in their differences, and 85% of those with the right sign). Its mean signed error is -9.8%, and its largest is 3.71 Å². Its differences between related molecules are 38% off, and 10 of the 11 that are clearly not zero have the right sign. On those 13, BEB on G₀W₀'s levels is off by 22.7%, and misses the limits too. On 7 more (alcohols, oxides of nitrogen and C2H2), which are too few to judge, the two are off by 12.5% and 20.6%, or 16.1% and 19.5% with a rough value for SiMe4.", "The rates, and the cross sections away from the peak, aren't checked.", "On 240 measured photoelectron bands up to 20 eV, of 50 small closed-shell molecules with no metal (matched in order), G₀W₀ is off by a mean of 0.24 eV (1.6%) and at most 1.0 eV, which passes the limit of 3% that was set beforehand. On 58 measured first bands of closed shells, many with heavy atoms, G₀W₀ is off by a mean of 0.15 eV (1.3%) and at most 0.5 eV, which passes the limit of 3% that was set beforehand. Radicals' aren't checked.", "On 16 measured polarisabilities (of hydrides, halides, three metallocenes and OsO4), ωB97M-V is off by a mean of 0.31 Å³ (3.6%), which passes the limit of 6% that was set beforehand, as do its trends. It had no case like this one, so this counts as unchecked."], "vertical_ionisation_energy_eV": {"ωB97M-V": 6.62, "PBE0-D3(BJ)": 6.77, "r²SCAN-D4": 6.78, "B2GP-PLYP-D3(BJ)": 6.69, "CCSD(T)": 6.74}, "Hartree–Fock_orbitals_[binding_eV,kinetic_eV,electrons]": [[7.5, 15.9, 1, "moved to the ionisation energy"], [9.4, 28.5, 1], [10.0, 28.7, 1], [12.2, 23.2, 1], [12.5, 33.6, 4], [13.1, 20.2, 1], [13.8, 28.2, 2], [14.4, 26.3, 5], [14.6, 24.9, 3], [16.0, 25.4, 4], [16.8, 22.0, 2], [20.0, 33.8, 2], [25.0, 33.6, 6], [29.0, 33.9, 2], [305.0, 435.9, 10]], "BEB_cross_section_Å²": {"8 eV": 0.375, "10 eV": 0.929, "12 eV": 1.63, "15 eV": 3.26, "20 eV": 7.23, "30 eV": 12.7, "50 eV": 16.9, "70 eV": 17.5, "100 eV": 16.7, "200 eV": 12.8, "500 eV": 7.35, "1000 eV": 4.41}, "its_peak": {"eV": 68, "Å²": 17.5}, "BEB_rate_coefficient_for_Maxwellian_electrons_m³_per_s": {"kT = 2 eV": {"value": 1.2e-15, "with_the_methods'_highest_and_lowest_ionisation_energies": [1.1e-15, 1.2e-15]}, "kT = 3 eV": {"value": 5.9e-15, "with_the_methods'_highest_and_lowest_ionisation_energies": [5.6e-15, 5.9e-15]}, "kT = 5 eV": {"value": 2.9e-14, "with_the_methods'_highest_and_lowest_ionisation_energies": [2.9e-14, 2.9e-14]}, "kT = 10 eV": {"value": 1.3e-13, "with_the_methods'_highest_and_lowest_ionisation_energies": [1.3e-13, 1.3e-13]}}, "on_G₀W₀'s_levels": {"G₀W₀_levels_[binding_eV,kinetic_eV,electrons,make-up]": [[7.1, 16.8, 1, "48% Al 3p, 23% Al 3s"], [8.9, 29.3, 1, "64% C 2p"], [9.4, 29.4, 1, "64% C 2p"], [11.7, 24.1, 1, "63% C 2p"], [11.7, 34.0, 4, "74% C 2p, 21% H 1s"], [12.3, 20.4, 1, "56% C 2p, 29% Al 3s"], [13.1, 28.9, 2, "56% C 2p, 42% H 1s"], [13.6, 26.9, 5, "60% C 2p, 37% H 1s"], [13.9, 25.2, 3, "59% C 2p, 36% H 1s"], [15.0, 26.0, 4, "68% C 2p, 28% H 1s"], [15.6, 22.2, 2, "69% C 2p, 23% H 1s"], [17.9, 34.5, 2, "40% C 2p, 30% C 2s"], [22.0, 34.0, 4, "50% C 2s, 36% H 1s"], [22.2, 35.3, 2, "48% C 2s, 34% H 1s"], [25.0, 34.6, 2, "64% C 2s"], [279.1, 435.5, 10, "99% C 1s", "DFT's"]], "BEB_cross_section_Å²": {"8 eV": 0.194, "10 eV": 0.775, "12 eV": 1.55, "15 eV": 3.73, "20 eV": 8.29, "30 eV": 14.4, "50 eV": 18.7, "70 eV": 19.2, "100 eV": 18.2, "200 eV": 13.9, "500 eV": 7.94, "1000 eV": 4.76}, "its_peak": {"eV": 66, "Å²": 19.2}, "BEB_rate_coefficient_for_Maxwellian_electrons_m³_per_s": {"kT = 2 eV": 1e-15, "kT = 3 eV": 6e-15, "kT = 5 eV": 3.2e-14, "kT = 10 eV": 1.5e-13}, "agreement": "Its first level, at 7.12 eV, is 7% above ωB97M-V's vertical ionisation energy. Its peak is 10% above that on Hartree–Fock's levels, and its rate at kT = 3 eV is 1% above theirs."}, "in_ωB97M-V": {"dipole_moment_D": 0.22, "mean_polarisability_Å³": 16.1}, "atoms_in_ωB97X-D3(BJ)_Å": "Al 0.000 0.000 0.000; C -1.727 0.546 0.781; H -2.568 0.172 0.169; H -1.794 1.650 0.778; H -1.880 0.210 1.819; C -0.369 1.542 -2.392; C 0.143 0.146 -1.996; C 1.566 -0.057 -2.528; C -0.791 -0.925 -2.589; H 0.265 2.348 -1.983; H -1.401 1.721 -2.043; H -0.372 1.660 -3.493; H 2.266 0.696 -2.128; H 1.590 0.024 -3.633; H 1.966 -1.050 -2.261; H -0.461 -1.948 -2.336; H -1.832 -0.811 -2.239; H -0.812 -0.856 -3.694", "run_times": ["ωB97X-D3(BJ) relaxations of a neutral species, with its vibrations, and its single points in four functionals and with spin–orbit coupling, and its ions at that structure, its Hartree–Fock orbitals and its dipole in small fields, in PySCF (18 atoms): 538 s on 8 vCPUs (Intel Xeon).", "ωB97X-D3(BJ) single points of a neutral and its cation, with the neutral's Hartree–Fock orbitals and G0W0 levels, in PySCF (18 atoms): 127 s on 4 vCPUs (Intel Xeon)."]}